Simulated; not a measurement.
{"formula": "FrGdW2O8", "space_group": "C2/c", "property": "Mössbauer parameters", "of": {"nucleus": "155Gd"}, "method": {"name": "r²SCAN", "program": "dft", "known_error": "In our tests its isomer shifts missed 17 measured ones by 0.02 mm/s on average, of a range of 0.7."}, "notes": ["The parameters are for atoms at rest. Velocities are for the γ ray of 86.5 keV. They are calculated without the U, on the structure and in the magnetic order that r²SCAN+U gave. The coupling is eQVzz, for the ground level's tabulated quadrupole moment Q of +1270 mb (Stone, IAEA, INDC(NDS)-0833, 2021).", "The isomer shift is against a source in SmPd₃, from the density at the nucleus by a straight line that is fitted to the measured shifts of 17 sites. Thirteen of those sites are in closely related silicides, and none is in an oxide. In our tests on three metals, Vzz was 0.4 to 1.6 times the measured one.", "Spin–orbit coupling is left out, which can move the gradients at and beside Gd and W. In our tests it moved some heavy elements' by next to nothing, and Bi's in Bi₂Se₃ by over half.", "The gradients are those of the magnetic state, whose order, uneven filling of the orbitals or slight distortion can give a site a gradient or an asymmetry that the structure's symmetry forbids.", "Where the asymmetry is near 1, the signs and Vzz's axis say little.", "The remaining notes are on the crystal's structure and ground state.", "Nearly all the compounds of Fr from which the hull is built are copies of like elements' compounds, so a missing competing phase is likelier than usual.", "In our tests on oxides, the gap in r²SCAN with a U missed measured ones by 0.5 eV on average, and was about as often too wide as too narrow.", "With spin–orbit coupling a gap in r²SCAN+U is usually too narrow, so it needn't be nearer the real one than the gap without.", "r²SCAN+U can choose the wrong magnetic order, or give one to a crystal that really has none."], "caution": "The crystal's structure or ground state is in some doubt; see the notes after the results.", "structure": {"cell": {"a": 10.837, "b": 10.749, "c": 7.643, "beta": 130.15}, "sites": [["Fr", "4e", 0, 0.196, 0.25], ["Gd", "4e", 0, 0.7737, 0.25], ["W", "8f", 0.1911, 0.4962, 0.7245], ["O", "8f", 0.022, 0.3943, 0.9682], ["O", "8f", 0.1382, 0.0789, 0.7066], ["O", "8f", 0.1832, 0.4357, 0.4293], ["O", "8f", 0.2261, 0.1548, 0.1334]], "relaxed_in": "r²SCAN+U (U = 3 eV on W)", "starting_structure": "a guess, made by putting other elements into another crystal's structure, with its cell estimated from like compounds, by learned potentials and a fit to DFT's volumes"}, "values": {"sites": {"Gd": {"isomer_shift_mm_per_s": 0.6, "quadrupole_coupling_mm_per_s": 4.96, "Vzz_1e21_V_per_m2": 11.3, "asymmetry": 0.87, "Vzz_axis": "at 47° to its shortest bond (to O)"}}}, "ground_state": {"method": "r²SCAN+U", "program": "dft", "energy_above_hull_meV_per_atom": 9, "magnetic_order": "antiferromagnetic", "kind_of_order_is_decided_in_this_method": false}, "notes_on_the_results": {"notes": ["No hyperfine field is given, since in our tests at Eu and Gd its contact part was 3 to 8 times the whole measured field.", "The remaining notes are on the crystal's structure and ground state.", "The magnetic order is undecided, since the lowest states are too close to rank with confidence."]}, "run_times": {"this_property": ["r²SCAN single point (24 atoms, 3×3×3 k-mesh, spin-polarised): 2.6 min on 4 vCPUs (Intel Xeon).", "r²SCAN single point (24 atoms, 5×5×5 k-mesh, spin-polarised): 1.8 min on 16 vCPUs (Intel Xeon).", "r²SCAN single point with electric field gradients (24 atoms, 5×5×5 k-mesh, spin-polarised): 2.0 min on 16 vCPUs (Intel Xeon).", "Together these used 71 vCPU-minutes."]}}